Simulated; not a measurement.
{"formula": "La2Cu2SnGe", "space_group": "P-6m2", "property": "electric field gradients and quadrupole couplings", "method": {"name": "r²SCAN", "program": "dft", "known_error": "In our tests on 74 crystals, 83 quadrupole couplings of various elements lay typically 10% from the measured ones, and within 25% four times in five, though small ones can be far off."}, "notes": ["The gradients are for atoms at rest. Vzz is the tensor's principal value of largest size. A coupling is the size of eQVzz/h, for the isotope's tabulated quadrupole moment Q (Stone, IAEA, INDC(NDS)-0833, 2021). A site's number counts its element's sites in the structure's order.", "Spin–orbit coupling is left out, which can move the gradients at and beside Sn. In our tests it moved some heavy elements' by next to nothing, and Bi's in Bi₂Se₃ by over half."], "caution": "Some of these results are doubtful; see the notes after them.", "structure": {"cell": {"a": 4.437, "c": 8.323}, "sites": [["La", "2g", 0, 0, 0.2397], ["Cu", "1c", "1/3", "2/3", 0], ["Cu", "1f", "2/3", "1/3", 0.5], ["Sn", "1d", "1/3", "2/3", 0.5], ["Ge", "1e", "2/3", "1/3", 0]], "relaxed_in": "r²SCAN", "starting_structure": "a calculated one from the Open Quantum Materials Database"}, "values": {"sites": {"La": {"Vzz_1e21_V_per_m2": -1.43, "asymmetry": 0.0, "isotope": "139La", "quadrupole_coupling_size_MHz": 7.14, "highest_NQR_line_MHz": 1.53}, "Cu1": {"Vzz_1e21_V_per_m2": 7.48, "asymmetry": 0.0, "Vzz_axis": "along c", "isotope": "63Cu", "quadrupole_coupling_size_MHz": 39.8, "highest_NQR_line_MHz": 19.9}, "Cu2": {"Vzz_1e21_V_per_m2": 7.9, "asymmetry": 0.0, "Vzz_axis": "along c", "isotope": "63Cu", "quadrupole_coupling_size_MHz": 42.0, "highest_NQR_line_MHz": 21.0}, "Sn": {"Vzz_1e21_V_per_m2": -1.38, "asymmetry": 0.0}, "Ge": {"Vzz_1e21_V_per_m2": -4.2, "asymmetry": 0.0, "isotope": "73Ge", "quadrupole_coupling_size_MHz": 19.9, "highest_NQR_line_MHz": 3.32}}}, "ground_state": {"method": "r²SCAN", "program": "dft", "energy_above_hull_meV_per_atom": 18, "magnetic_order": "none"}, "notes_on_the_results": {"notes": ["By Löwdin's projections, Cu1's d orbitals hold 9.71 electrons, and dxy + dx²−y² − (dxz + dyz)/2 − dz² is −0.05, with z along the axis of Vzz; Cu2's d orbitals hold 9.74 electrons, and dxy + dx²−y² − (dxz + dyz)/2 − dz² is −0.04, with z along the axis of Vzz. These counts move charge from anions to cations, so they compare only between sites with like neighbours, and to about 0.03 electron. A positive imbalance makes Vzz more positive, but uneven p orbitals, which aren't counted, often outweigh it.", "At La, Sn and Ge, a coarser mesh of k-points may change the gradient by up to a quarter, or by 0.04 × 10²¹ V/m² where it is small."]}, "run_times": {"this_property": ["r²SCAN single point with electric field gradients (6 atoms, 3,610 k-points): 22 s on 16 vCPUs (AMD EPYC).", "r²SCAN single point with electric field gradients (6 atoms, 1,568 k-points): 42 s on 4 vCPUs (AMD EPYC).", "r²SCAN single point (6 atoms, 726 k-points): 31 s on 4 vCPUs (AMD EPYC).", "Together these used 11 vCPU-minutes."]}}